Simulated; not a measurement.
{"formula": "K2CuMgCl5", "space_group": "Cmc2_1", "property": "refractive index and optical absorption", "method": {"name": "r²SCAN+rVV10 by independent particles, moved to HSE06's gap, without excitons, local fields, phonons or spin–orbit coupling", "program": "dft", "known_error": "In our tests on 54 crystals with direct gaps over 1.2 eV, it missed the refractive index measured below the gap by 3% on average, while Abbe numbers were about a quarter too high, and absorption near the edge was often only half the measured."}, "notes": ["The onsets share the error of HSE06's gap. In our tests on 80 compounds of Cu or Ag, HSE06 missed the measured gap by 0.35 eV on average, and was usually too narrow.", "The remaining notes are on the crystal's structure and ground state.", "r²SCAN binds monovalent Cu in halides too weakly against divalent Cu and the metal, by 0.3 to 0.5 eV for each Cu atom in our tests against measurement. So it makes the real CuCl, CuBr and CuI unstable, and halides with less Cu too stable.", "r²SCAN+rVV10 puts Cu's and Ag's filled d levels too high, so such a compound's gap is typically 1 to 2 eV too narrow, and can close."], "structure": {"cell": {"a": 3.856, "b": 17.806, "c": 12.454}, "sites": [["K", "4a", 0, 0.1154, 0], ["K", "4a", 0, 0.1291, 0.3767], ["Cu", "4a", 0, 0.4521, 0.2491], ["Mg", "4a", 0, 0.2064, 0.6747], ["Cl", "4a", 0, 0.0646, 0.6543], ["Cl", "4a", 0, 0.2904, 0.0404], ["Cl", "4a", 0, 0.3048, 0.3121], ["Cl", "4a", 0, 0.3429, 0.6861], ["Cl", "4a", 0, 0.501, 0.4122]], "relaxed_in": "r²SCAN+rVV10", "starting_structure": "a calculated one from the Alexandria database"}, "values": {"refractive_index_at_long_wavelengths": 1.68, "electronic_permittivity": 2.84, "refractive_index_at_589_nm": 1.71, "refractive_index_at_589_nm_by_polarisation": {"along a": 1.72, "along b": 1.69, "along c": 1.7}, "birefringence_at_long_wavelengths": 0.023, "birefringence_at_589_nm": 0.026, "abbe_number": 45, "onset_of_direct_absorption_at_1_per_μm_eV": 4.26, "onset_above_band_gap_eV": 0.33, "onset_of_direct_absorption_at_10_per_μm_eV": 6.69, "direct_absorption_at_589_nm_per_μm": 0, "efficiency_of_an_ideal_solar_cell_0.5_μm_thick_by_direct_absorption_percent": 0.0}, "ground_state": {"method": "r²SCAN+rVV10", "program": "dft", "energy_above_hull_meV_per_atom": 21, "magnetic_order": "none"}, "notes_on_the_results": {"notes": ["Every transition is moved up by 1.33 eV, which makes the least direct gap 3.93 eV, as in HSE06. That is also its band gap.", "The transition across r²SCAN+rVV10's least direct gap, at Γ, is weak: its Kane energy 2|p|²/m is 0.30 eV, as a mean over polarisations (0.91 along a, 0.00 along b and 0.00 along c). No transition at that point up to 3.0 eV higher has a mean Kane energy of 1 eV.", "Direct absorption that is under 1 per μm, but can still matter in a thick piece, begins at the least direct gap of 3.93 eV.", "Some polarisation reaches 1 per μm at 3.98 eV, and at 5.54 eV all of them do, a spread of 1.56 eV. By axis, it is first reached at 3.98 eV along a, 5.54 eV along b and 4.40 eV along c.", "Up to 11 eV, the mean ε₂, smoothed by 0.1 eV, has a peak of 1.1 at 7.4 eV."]}, "run_times": {"this_property": ["HSE06 single point with band energies (18 atoms, 24 k-points, bands at 2 k-points): 57 s on 16 vCPUs (Intel Xeon).", "r²SCAN+rVV10 single point with independent-particle optics (18 atoms, 81 k-points, 161 bands, k·p interpolation between the k-points): 21 s on 16 vCPUs (AMD EPYC).", "r²SCAN+rVV10 single point with independent-particle optics (18 atoms, 81 k-points, 1 k-point for the optics, 36 empty bands): 42 s on 16 vCPUs (Intel Xeon).", "Together these used 32 vCPU-minutes."]}}